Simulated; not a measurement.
{"formula": "La2Pd4In5", "space_group": "Fmmm", "property": "orbital make-up of the electronic states", "method": {"name": "r²SCAN, with Löwdin's projections of the states", "program": "our DFT code", "known_error": "In our tests on 61 crystals, our DFT code and VASP agreed within 0.05 eV on a centre and 1 point on a share nine times in ten, but another choice of orbitals often changes a share by 10 to 60% of itself, and typically moves a centre by 0.1 eV, or by 0.3 for an early metal's d and 0.7 for a metal's p."}, "notes": ["Our DFT code projects the states on free atoms' orbitals, made orthogonal by Löwdin's method, and our own script averages over energy, so counts and shares are approximate.", "A shell's centre is the mean energy of the middle 80% of its filled states, over all its element's atoms, and its marks are the means around their 10% and 90% points. Its count includes its share of the bonds, so a formally empty shell has one too.", "Energies are from the Fermi level, and states are counted down to −12 eV, or −17 for La 5d, In 5s and In 5p. A shell may have gaps between its marks, so its centre is a mean and needn't be a level. Weight in a distant band can pull a mark far out, and the centre too.", "Densities of states are of both spins, and are converged to about 5%, except beside narrow peaks and in dips. Those at the Fermi level are averaged over about 0.1 eV, so beside a steep edge they take in its tail.", "The rest of the states lies in shells that aren't named, such as most elements' outer s, or in no orbital, as between the atoms. Most metals' empty p shells aren't projected on, so their neighbours' counts and shares take in part of that weight.", "The d shell of La is wide enough to take in part of the neighbours' states, so its weight in the filled states and at the Fermi level can be too high.", "The f shell of La is empty in the free atom, so its count is mixed in from other states, and its weight in the filled states and at the Fermi level depends much on the projection.", "These states are calculated without spin–orbit coupling, which would split In 5p."], "caution": "The crystal's structure or ground state is in some doubt; see the notes after the results.", "values": {"filled_shells": {"La 5d": {"electrons_per_atom": 2.0, "centre_eV": -2.03, "lower_mark_eV": -5.6, "upper_mark_eV": -0.3}, "La 4f": {"electrons_per_atom": 0.1, "centre_eV": -1.69, "lower_mark_eV": -4.0, "upper_mark_eV": -0.2}, "Pd 4d": {"electrons_per_atom": 9.3, "centre_eV": -3.01, "lower_mark_eV": -4.1, "upper_mark_eV": -1.9}, "In 5s": {"electrons_per_atom": 1.0, "centre_eV": -6.1, "lower_mark_eV": -8.6, "upper_mark_eV": -1.9}, "In 5p": {"electrons_per_atom": 2.1, "centre_eV": -2.91, "lower_mark_eV": -6.9, "upper_mark_eV": -0.5}}, "states_at_the_fermi_level_per_eV_per_atom": 0.38, "mean_states_per_eV_per_atom_in_ranges_from_the_fermi_level": {"−1.5 to 0 eV": 0.51, "−0.3 to 0 eV": 0.42, "0 to 0.3 eV": 0.38, "0 to 1.5 eV": 0.46}, "shares_at_the_fermi_level_percent": {"In 5p": 41, "La 5d": 29, "Pd 4d": 14, "In 5s": 4, "La 4f": 4, "the rest": 9}, "states_at_the_fermi_level_per_eV_per_atom_of_its_element": {"La 5d": 0.59, "La 4f": 0.076, "Pd 4d": 0.15, "In 5s": 0.032, "In 5p": 0.34}}, "structure": {"cell": {"a": 5.867, "b": 9.914, "c": 17.27}, "sites": [["La", "8i", 0, 0, 0.3708], ["Pd", "16m", 0, 0.153, 0.1314], ["In", "4a", 0, 0, 0], ["In", "8e", 0.25, 0.25, 0], ["In", "8f", 0.25, 0.25, 0.25]], "relaxed_in": "r²SCAN", "starting_structure": "a calculated one from the Alexandria database"}, "ground_state": {"method": "r²SCAN", "program": "our DFT code", "energy_above_hull_meV_per_atom": 86, "magnetic_order": "none"}, "notes_on_the_results": {"notes": ["Within 1.5 eV of the Fermi level the density of states, per eV and atom and averaged over about 0.1 eV, is highest (0.63) at −0.70 eV. Within 1.5 eV of the Fermi level it is lowest (0.35) at +0.60 eV.", "The remaining notes are on the crystal's structure and ground state.", "Another structure of this formula, one built by analogy in space group P2_1/m, lies 76 meV per atom below the crystal."]}, "run_times": {"this_property": ["Our DFT code, r²SCAN single point with density of states (11 atoms, 8×8×8 k-mesh, 14×14×14 k-mesh for the density of states): 81 s on 16 vCPUs (Intel Xeon)."]}}